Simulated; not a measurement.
{"formula": "CaSn2P2", "space_group": "R-3m", "property": "orbital make-up of the electronic states", "method": {"name": "r²SCAN+rVV10, with Löwdin's projections of the states", "program": "our DFT code", "known_error": "In our tests on 61 crystals, our DFT code and VASP agreed within 0.05 eV on a centre and 1 point on a share nine times in ten, but another choice of orbitals often changes a share by 10 to 60% of itself, and typically moves a centre by 0.1 eV, or by 0.3 for an early metal's d and 0.7 for a metal's p."}, "notes": ["Our DFT code projects the states on free atoms' orbitals, made orthogonal by Löwdin's method, and our own script averages over energy, so counts and shares are approximate.", "A shell's centre is the mean energy of the middle 80% of its filled states, over all its element's atoms, and its marks are the means around their 10% and 90% points. Its count includes its share of the bonds, so a formally empty shell has one too.", "Energies are from the Fermi level, and states are counted down to −17 eV. A shell may have gaps between its marks, so its centre is a mean and needn't be a level. Weight in a distant band can pull a mark far out, and the centre too.", "Densities of states are of both spins, and are converged to about 5%, except beside narrow peaks and in dips. Those at the Fermi level are averaged over about 0.1 eV, so beside a steep edge they take in its tail.", "The rest of the states lies in shells that aren't named, such as most elements' outer s, or in no orbital, as between the atoms. Most metals' empty p shells aren't projected on, so their neighbours' counts and shares take in part of that weight.", "The empty d shell of Ca is projected on for the shares, and not for the counts.", "The d shell of Ca is wide enough to take in part of the neighbours' states, so its weight at the Fermi level can be too high.", "These states are calculated without spin–orbit coupling, which would split Sn 5p."], "structure": {"cell": {"a": 4.042, "c": 25.676}, "sites": [["Ca", "3a", 0, 0, 0], ["Sn", "6c", 0, 0, 0.212], ["P", "6c", 0, 0, 0.4027]], "relaxed_in": "r²SCAN+rVV10", "starting_structure": "a calculated one from the Alexandria database"}, "values": {"filled_shells": {"Sn 5s": {"electrons_per_atom": 1.6, "centre_eV": -7.49, "lower_mark_eV": -12.1, "upper_mark_eV": -2.0}, "Sn 5p": {"electrons_per_atom": 2.2, "centre_eV": null, "lower_mark_eV": null, "upper_mark_eV": -2.3}, "P 3p": {"electrons_per_atom": 4.1, "centre_eV": -3.84, "lower_mark_eV": -7.0, "upper_mark_eV": -2.0}}, "states_at_the_fermi_level_per_eV_per_atom": 0.08, "mean_states_per_eV_per_atom_in_ranges_from_the_fermi_level": {"−1.5 to 0 eV": 0.1, "−0.3 to 0 eV": 0.045, "0 to 0.3 eV": 0.12, "0 to 1.5 eV": 0.78}, "shares_at_the_fermi_level_percent": {"P 3p": 26, "Sn 5p": 24, "Sn 5s": 17, "Ca 3d": 11, "the rest": 23}, "states_at_the_fermi_level_per_eV_per_atom_of_its_element": {"Ca 3d": 0.044, "Sn 5s": 0.034, "Sn 5p": 0.047, "P 3p": 0.051}}, "ground_state": {"method": "r²SCAN+rVV10", "program": "our DFT code", "energy_above_hull_meV_per_atom": 0, "magnetic_order": "none"}, "notes_on_the_results": {"notes": ["Part of Sn 5p lies far down, among the s bands, which pull its lower mark down to −11.2 eV, and can pull its centre too, which comes out at −5.01 eV, so neither is given as a value.", "Within 1.5 eV of the Fermi level the density of states, per eV and atom and averaged over about 0.1 eV, is highest (1.57) at +1.40 eV. Within 1.5 eV of the Fermi level it is lowest (0.042) at −0.15 eV."]}, "run_times": {"this_property": ["Our DFT code, r²SCAN+rVV10 single point with density of states, 2 runs (5 atoms, 10×10×10 k-mesh, 19×19×19 k-mesh for the density of states): 16 to 26 s each on 16 vCPUs (AMD EPYC).", "Of these, the runs added for the analysis of the shells (methods run: r²SCAN+rVV10) used 4.3 vCPU-minutes.", "Of these, the runs added for the analysis of the Fermi level (methods run: r²SCAN+rVV10) used 6.9 vCPU-minutes.", "A calculation may also rest on runs that weren't added for it."]}}